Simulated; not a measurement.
{"material": "Fm-3m DyH₂(111) on P4/mmm TiAl(101)", "family": "joints between two conductors", "design": {"substrate": "TiAl", "film": "DyH2", "fit": 1}, "method": "One abrupt interface between two stoichiometric slabs in vacuum, at 0 K, with the film strained to the substrate. Indices are on the axes of each space group's standard setting. Each crystal was relaxed beforehand in r²SCAN+rVV10 in VASP. The learned potential PET-MAD ranked its faces and endings, and with D3 chose the arrangement, and but for magnetic metals and some other magnets set the film's thinning and inner displacements and each slab's far face, which DFT holds as they are. r²SCAN+rVV10 in our DFT code (PAW, 480 eV, dipole correction) relaxed up to 6 Å on each side of the interface, and the same atoms of each slab alone, for up to three pairs of endings. The values are those of the pair with the highest work of separation less the cost of its two cuts, which is the potential's less what the bare slabs gain in DFT.", "check_against_measurements": {"summary": "The works were compared with published values for 30 pairs. The 6 pairs of solid elements, whose values rest on estimated surface energies, were 0.27 J/m² off (root mean square), but the 24 of a metal on a carbide, nitride or boride, mostly measured as liquid drops and then raised by 28% (the median by which the solid metals' calculated surface energies exceed their liquids' measured surface tensions), were 1.3 J/m² too high on average, and their differences hardly beat predicting none (1.15 against 1.26 J/m²). The work functions of 41 faces, nearly all of elements, were 0.31 eV off, and 0.11 eV too low on average. Works between other compounds, and the distance, are unchecked. About a fifth of the library was added after this comparison: most of its magnets, ordered alloys and semimetals, every crystal of over 24 atoms, and those with Pr, Nd or a noble gas.", "properties": {"work of separation": {"bar": "missed, with an error in a change of 1.18 J/m², against a bar of 0.45 and 1.44 for predicting no change", "least_change_taken_as_resolved": "1.45 J/m²"}, "contact potential": {"bar": "missed, with an error in a change of 0.41 eV, against a bar of 0.30 and 0.82 for predicting no change", "least_change_taken_as_resolved": "0.45 eV"}}}, "known_limit": "Where our DFT code holds a lanthanide's 4f shell in the core, it uses pslibrary's PAW files with an added f projector. That projector was set by agreement with VASP, so a repeat in VASP isn't wholly independent.", "warnings": ["The 4f electrons of Dy are held in the core, as for a trivalent atom, by pslibrary's PAW files with an added f projector that was set by agreement with VASP.", "Nothing tests how far the two crystals would react in time, or whether this interface could be grown. Other faces, endings or oxygen contents can give very different values."], "caution": "Some of these results are doubtful; see the notes after them.", "substrate": {"formula": "TiAl", "space_group": "P4/mmm", "lattice_lengths_A": [2.806, 2.806, 4.061], "face": "(101)", "cells_in_the_ending": 1, "outer_planes_before_relaxing": "TiAl, TiAl at 2.3 Å", "on_the_relaxed_bare_face": "each element's outermost atom lies at a depth of 0.0 Å for Al and 0.1 Å for Ti", "bare_work_function_eV": 4.39}, "film": {"formula": "DyH2", "space_group": "Fm-3m", "lattice_lengths_A": [5.168, 5.168, 5.168], "face": "(111)", "cells_in_the_ending": 1, "outer_planes_before_relaxing": "H, Dy at 0.7 Å, H at 1.5 Å, H at 3.0 Å", "on_the_relaxed_bare_face": "each element's outermost atom lies at a depth of 0.0 Å for H and 0.9 Å for Dy", "note": "The lattice lengths are the unstrained crystal's, and the bare levels the strained film's.", "bare_work_function_eV": 2.92}, "fit": "7 cells of DyH₂(111) on 6 of TiAl(101), with [3-1-2] along [1-3-1], in 83.1 Å² and 144 atoms; the film is strained by +2.1% and +0.5% in the plane and −0.3% along its normal", "values": {"work_of_separation_J_per_m2": 2.02, "shortest_distance_across_A": 1.97, "contact_potential_eV": -1.47}, "standard_errors": {}, "definitions": {"work_of_separation_J_per_m2": "The energy to part the interface into two relaxed slabs, with the film still strained.", "shortest_distance_across_A": "The shortest distance between an atom of the substrate and one of the film.", "contact_potential_eV": "The film's work function less the substrate's, on the bare faces that join."}, "search": ["the learned potential PET-MAD, with D3's dispersion, relaxed 32 placings, and has a work of separation of 2.20 J/m² for this one", "TiAl ends, before relaxing and in one cell of its face, in TiAl, TiAl at 2.3 Å", "DyH₂ ends, before relaxing and in one cell of its face, in H, Dy at 0.7 Å, H at 1.5 Å, H at 3.0 Å", "TiAl's (101) is (111) on the fcc-like axes that are often used for it", "the potential has no spin, and was given Y in place of Dy"], "other_endings": [], "bonding": "shortest distance across 1.97 Å (H–Ti, the film's atom first); contacts within 1.17 times their covalent radii and 0.7 Å of both atoms' shortest: H–Ti 6.0 per nm² at 1.97–2.15 Å, Dy–Al 14.4 per nm² at 2.92–3.57 Å, Dy–Ti 1.2 per nm² at 3.15 Å", "structure": {"cell_A": [[8.419, 4.936, 0.0], [-8.419, 4.936, 0.0], [0.0, 0.0, 35.84]], "symbols": "Ti Al Ti Al Ti Al Ti Al Ti Al Ti Al Ti Al Ti Al Ti Al Ti Al Ti Al Ti Al Ti Al Ti Al Ti Al Ti Al Ti Al Ti Al Ti Al Ti Al Ti Al Ti Al Ti Al Ti Al Ti Al Ti Al Ti Al Ti Al Ti Al Ti Al H Dy H H Dy H H Dy H H Dy H H Dy H H Dy H H Dy H H Dy H H Dy H H Dy H H Dy H H Dy H H Dy H H Dy H H Dy H H Dy H H Dy H H Dy H H Dy H H Dy H H Dy H H Dy H H Dy H H Dy H H Dy H H Dy H H Dy H H Dy H", "substrate_atoms": 60, "positions_from_the_learned_potential_A": [[2.8, 3.51, 7.08], [-4.21, 5.99, 6.96], [-5.61, 5.09, 9.36], [4.21, 2.63, 9.34], [2.81, 1.75, 11.65], [4.21, 4.21, 11.65], [2.82, 3.31, 13.98], [-4.18, 5.79, 13.96], [-5.57, 4.89, 16.14], [-4.18, 7.3, 16.31], [5.61, 3.51, 7.08], [-1.4, 5.99, 6.96], [-2.81, 5.09, 9.36], [-1.4, 7.56, 9.34], [-2.81, 6.68, 11.65], [7.02, 4.21, 11.65], [5.62, 3.33, 13.96], [-1.38, 5.8, 14.01], [-2.74, 4.74, 16.29], [-1.42, 7.36, 16.42], [-0.0, 3.51, 7.08], [1.4, 1.05, 6.96], [-0.0, 0.16, 9.36], [1.4, 2.63, 9.34], [0.0, 1.75, 11.65], [1.4, 4.21, 11.65], [0.02, 3.34, 13.95], [1.37, 0.87, 13.97], [8.34, 4.93, 16.34], [1.44, 2.4, 16.35], [-0.0, 8.44, 7.08], [1.4, 5.99, 6.96], [-0.0, 5.09, 9.36], [1.4, 7.56, 9.34], [0.0, 6.68, 11.65], [-7.02, 4.21, 11.65], [-0.01, 8.28, 13.98], [1.4, 5.81, 13.96], [0.11, 4.87, 16.33], [1.45, 7.45, 16.33], [-5.61, 3.51, 7.08], [4.21, 5.99, 6.96], [2.81, 5.09, 9.36], [-4.21, 2.63, 9.34], [2.81, 6.68, 11.65], [-4.21, 4.21, 11.65], [-5.64, 3.35, 13.89], [4.21, 5.79, 13.89], [2.85, 4.98, 16.17], [4.2, 7.4, 15.99], [-2.81, 3.51, 7.08], [-1.4, 1.05, 6.96], [5.61, 5.09, 9.36], [-1.4, 2.63, 9.34], [-2.81, 1.75, 11.65], [-1.4, 4.21, 11.65], [-2.79, 3.35, 13.87], [-1.41, 0.85, 13.94], [5.49, 4.9, 16.19], [-1.44, 2.38, 16.13], [-4.79, 4.48, 28.88], [4.03, 7.3, 27.97], [2.02, 8.01, 27.31], [4.02, 7.3, 25.78], [2.01, 8.02, 25.02], [-4.81, 4.5, 24.28], [2.02, 8.02, 22.75], [-4.79, 4.48, 22.05], [4.01, 7.33, 21.23], [-4.66, 4.46, 19.8], [3.97, 7.37, 18.9], [2.04, 8.0, 19.66], [0.02, 8.71, 28.88], [0.42, 6.6, 27.97], [-1.59, 7.31, 27.31], [0.41, 6.6, 25.78], [-1.6, 7.31, 25.02], [-0.0, 8.73, 24.28], [-1.61, 7.32, 22.76], [-0.01, 8.75, 22.08], [0.4, 6.64, 21.31], [0.02, 8.84, 19.85], [0.38, 6.66, 19.06], [-1.61, 7.36, 19.67], [1.22, 2.36, 28.88], [-6.8, 5.19, 27.97], [-0.39, 0.96, 27.31], [-6.81, 5.19, 25.78], [-0.4, 0.96, 25.02], [1.2, 2.38, 24.28], [-0.4, 0.98, 22.76], [1.18, 2.39, 22.03], [-6.8, 5.2, 21.32], [1.1, 2.4, 19.77], [-6.75, 5.17, 19.06], [-0.29, 0.73, 18.19], [4.83, 3.07, 28.88], [-3.19, 5.89, 27.97], [-5.2, 6.6, 27.31], [-3.2, 5.89, 25.78], [-5.21, 6.61, 25.02], [4.81, 3.09, 24.28], [-5.21, 6.61, 22.75], [4.8, 3.11, 22.05], [-3.21, 5.94, 21.32], [4.76, 3.26, 19.79], [-3.21, 6.0, 19.06], [-5.22, 6.65, 19.73], [-2.39, 1.66, 28.88], [6.43, 4.48, 27.97], [4.42, 5.19, 27.31], [6.42, 4.48, 25.78], [4.41, 5.2, 25.02], [-2.41, 1.68, 24.28], [4.41, 5.21, 22.75], [-2.42, 1.69, 22.02], [6.41, 4.51, 21.32], [-2.44, 1.69, 19.74], [6.47, 4.48, 19.07], [4.26, 5.15, 17.85], [-1.18, 5.18, 28.88], [-0.78, 3.07, 27.97], [-2.79, 3.78, 27.31], [-0.79, 3.07, 25.78], [-2.8, 3.79, 25.02], [-1.2, 5.2, 24.28], [-2.8, 3.79, 22.76], [-1.19, 5.19, 22.04], [-0.82, 3.1, 21.28], [-1.21, 5.14, 19.83], [-0.82, 3.11, 18.97], [-2.79, 4.03, 18.18], [2.42, 5.89, 28.88], [2.82, 3.78, 27.97], [0.81, 4.49, 27.31], [2.81, 3.78, 25.78], [0.81, 4.49, 25.02], [2.4, 5.91, 24.28], [0.81, 4.5, 22.76], [2.41, 5.91, 22.02], [2.78, 3.8, 21.28], [2.45, 5.81, 19.75], [2.75, 3.74, 19.01], [0.62, 4.63, 18.23]], "relaxed_positions_A": [[2.8, 3.51, 7.08], [-4.21, 5.99, 6.96], [-5.61, 5.09, 9.36], [4.21, 2.63, 9.34], [2.81, 1.75, 11.65], [4.21, 4.21, 11.65], [2.83, 3.27, 14.0], [-4.18, 5.77, 13.96], [-5.57, 4.9, 16.15], [-4.18, 7.31, 16.33], [5.61, 3.51, 7.08], [-1.4, 5.99, 6.96], [-2.81, 5.09, 9.36], [-1.4, 7.56, 9.34], [-2.81, 6.68, 11.65], [7.02, 4.21, 11.65], [5.63, 3.3, 13.97], [-1.38, 5.78, 14.02], [-2.73, 4.75, 16.31], [-1.41, 7.37, 16.46], [-0.0, 3.51, 7.08], [1.4, 1.05, 6.96], [-0.0, 0.16, 9.36], [1.4, 2.63, 9.34], [0.0, 1.75, 11.65], [1.4, 4.21, 11.65], [0.02, 3.31, 13.96], [1.38, 0.85, 13.98], [8.34, 4.93, 16.38], [1.44, 2.39, 16.36], [-0.0, 8.44, 7.08], [1.4, 5.99, 6.96], [-0.0, 5.09, 9.36], [1.4, 7.56, 9.34], [0.0, 6.68, 11.65], [-7.02, 4.21, 11.65], [-0.02, 8.25, 14.01], [1.39, 5.79, 13.97], [0.12, 4.86, 16.35], [1.46, 7.46, 16.35], [-5.61, 3.51, 7.08], [4.21, 5.99, 6.96], [2.81, 5.09, 9.36], [-4.21, 2.63, 9.34], [2.81, 6.68, 11.65], [-4.21, 4.21, 11.65], [-5.66, 3.32, 13.9], [4.21, 5.77, 13.9], [2.86, 4.99, 16.19], [4.21, 7.4, 15.99], [-2.81, 3.51, 7.08], [-1.4, 1.05, 6.96], [5.61, 5.09, 9.36], [-1.4, 2.63, 9.34], [-2.81, 1.75, 11.65], [-1.4, 4.21, 11.65], [-2.79, 3.33, 13.88], [-1.4, 0.84, 13.96], [5.5, 4.89, 16.2], [-1.44, 2.38, 16.13], [-4.79, 4.47, 28.83], [4.03, 7.3, 27.91], [2.02, 8.01, 27.26], [4.02, 7.3, 25.72], [2.01, 8.01, 24.96], [-4.81, 4.49, 24.23], [2.03, 8.01, 22.71], [-4.77, 4.49, 22.04], [3.99, 7.32, 21.2], [-4.69, 4.46, 19.78], [3.96, 7.38, 18.9], [2.01, 8.01, 19.53], [0.02, 8.7, 28.83], [0.42, 6.59, 27.91], [-1.59, 7.3, 27.26], [0.41, 6.59, 25.72], [-1.6, 7.31, 24.96], [0.0, 8.72, 24.23], [-1.6, 7.33, 22.72], [0.0, 8.78, 22.06], [0.39, 6.64, 21.28], [-0.0, 8.81, 19.84], [0.36, 6.65, 19.05], [-1.62, 7.35, 19.47], [1.22, 2.36, 28.83], [-6.79, 5.18, 27.91], [-0.39, 0.96, 27.26], [-6.8, 5.18, 25.72], [-0.4, 0.96, 24.96], [1.2, 2.38, 24.23], [-0.41, 0.98, 22.74], [1.16, 2.4, 22.02], [-6.78, 5.2, 21.29], [1.11, 2.41, 19.74], [-6.77, 5.17, 19.05], [-0.3, 0.72, 18.2], [4.83, 3.06, 28.83], [-3.19, 5.89, 27.91], [-5.2, 6.6, 27.26], [-3.2, 5.89, 25.72], [-5.21, 6.6, 24.96], [4.81, 3.08, 24.23], [-5.21, 6.61, 22.71], [4.79, 3.13, 22.05], [-3.21, 5.96, 21.28], [4.76, 3.24, 19.77], [-3.2, 5.97, 19.06], [-5.23, 6.63, 19.58], [-2.38, 1.65, 28.83], [6.43, 4.48, 27.91], [4.42, 5.19, 27.26], [6.42, 4.48, 25.72], [4.42, 5.19, 24.96], [-2.4, 1.67, 24.23], [4.41, 5.21, 22.72], [-2.42, 1.69, 21.98], [6.41, 4.5, 21.3], [-2.45, 1.69, 19.7], [6.46, 4.49, 19.07], [4.24, 5.14, 17.82], [-1.18, 5.18, 28.83], [-0.78, 3.07, 27.91], [-2.79, 3.78, 27.26], [-0.79, 3.07, 25.72], [-2.8, 3.78, 24.96], [-1.2, 5.2, 24.23], [-2.79, 3.78, 22.72], [-1.19, 5.19, 22.04], [-0.83, 3.1, 21.24], [-1.22, 5.15, 19.81], [-0.82, 3.1, 18.98], [-2.8, 4.0, 18.2], [2.43, 5.88, 28.83], [2.83, 3.77, 27.91], [0.82, 4.48, 27.26], [2.82, 3.77, 25.72], [0.81, 4.49, 24.96], [2.41, 5.9, 24.23], [0.81, 4.49, 22.73], [2.41, 5.88, 22.0], [2.78, 3.78, 21.24], [2.43, 5.81, 19.72], [2.75, 3.73, 19.01], [0.61, 4.61, 18.24]], "largest_force_eV_per_A": 0.034}, "notes_on_the_results": {"warnings": ["The joined cell has rearranged, moving an atom of H in DyH₂ by 1.3 Å, and another search could end elsewhere."]}, "run_times": ["structure search with the learned potential PET-MAD and D3 (144 atoms): 210 s on 16 vCPUs (AMD EPYC).", "r²SCAN+rVV10 relaxation of a slab in our DFT code, 3 runs (60 to 144 atoms): 38 to 121 s each on 16 vCPUs (AMD EPYC, Intel Xeon).", "r²SCAN+rVV10 single point of a slab in our DFT code, 3 runs (60 to 144 atoms): 29 to 199 s each on 16 vCPUs (AMD EPYC, Intel Xeon)."]}